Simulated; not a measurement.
{"formula": "C4H16N10O6S", "space_group": "P-1", "property": "orbital make-up of the electronic states", "method": {"name": "r²SCAN+rVV10, with Löwdin's projections of the states", "program": "our DFT code", "known_error": "In our tests on 61 crystals, our DFT code and VASP agreed within 0.05 eV on a centre and 1 point on a share nine times in ten, but another choice of orbitals often changes a share by 10 to 60% of itself, and typically moves a centre by 0.1 eV, or by 0.3 for an early metal's d and 0.7 for a metal's p."}, "notes": ["Our DFT code projects the states on free atoms' orbitals, made orthogonal by Löwdin's method, and our own script averages over energy, so counts and shares are approximate.", "A shell's centre is the mean energy of the middle 80% of its filled states, over all its element's atoms, and its marks are the means around their 10% and 90% points. Its count includes its share of the bonds, so a formally empty shell has one too.", "Energies are from the valence-band top, and states are counted down to −12 eV. A shell may have gaps between its marks, so its centre is a mean and needn't be a level. Weight in a distant band can pull a mark far out, and the centre too.", "The shares of the highest filled and the lowest empty state are means over any states that are degenerate with them. Those within 0.3 eV can differ, since a flatter band nearby can outweigh that state.", "The rest of the states lies in shells that aren't named, such as most elements' outer s, or in no orbital, as between the atoms.", "The remaining notes are on the crystal's structure and ground state.", "In a crystal of molecules, the gap in r²SCAN+rVV10 was typically 35 to 45% narrower than by G₀W₀ in our tests."], "caution": "Some of these results are doubtful; see the notes after them.", "structure": {"cell": {"a": 6.034, "b": 6.184, "c": 17.756, "alpha": 100.99, "beta": 97.61, "gamma": 96.89}, "sites": [["C", "2i", 0.0062, 0.2932, 0.0806], ["C", "2i", 0.0091, 0.2141, 0.4332], ["C", "2i", 0.1978, 0.7499, 0.4736], ["C", "2i", 0.2064, 0.2578, 0.985], ["H", "2i", 0.0196, 0.1058, 0.7904], ["H", "2i", 0.0691, 0.8862, 0.6849], ["H", "2i", 0.0897, 0.3942, 0.1984], ["H", "2i", 0.0955, 0.3423, 0.6132], ["H", "2i", 0.0947, 0.8012, 0.0991], ["H", "2i", 0.1971, 0.6963, 0.8364], ["H", "2i", 0.2039, 0.2397, 0.7579], ["H", "2i", 0.2176, 0.2021, 0.3511], ["H", "2i", 0.3442, 0.7928, 0.5931], ["H", "2i", 0.3229, 0.7655, 0.2199], ["H", "2i", 0.363, 0.3131, 0.1045], ["H", "2i", 0.3363, 0.1969, 0.8857], ["H", "2i", 0.3439, 0.6833, 0.377], ["H", "2i", 0.3765, 0.9994, 0.1966], ["H", "2i", 0.5305, 0.747, 0.4649], ["H", "2i", 0.5357, 0.2515, 0.9728], ["O", "2i", 0.179, 0.1154, 0.7843], ["O", "2i", 0.2463, 0.4476, 0.7051], ["O", "2i", 0.2659, 0.8642, 0.1872], ["O", "2i", 0.3478, 0.5527, 0.2727], ["O", "2i", 0.4849, 0.7238, 0.8081], ["O", "2i", 0.4991, 0.2583, 0.3257], ["N", "2i", 0.0133, 0.7747, 0.0426], ["N", "2i", 0.0202, 0.284, 0.5562], ["N", "2i", 0.0346, 0.6819, 0.8465], ["N", "2i", 0.0546, 0.1825, 0.3609], ["N", "2i", 0.144, 0.7499, 0.9832], ["N", "2i", 0.1558, 0.2624, 0.498], ["N", "2i", 0.2096, 0.7987, 0.5518], ["N", "2i", 0.2232, 0.3036, 0.0634], ["N", "2i", 0.3724, 0.7473, 0.4355], ["N", "2i", 0.3764, 0.2517, 0.9448], ["S", "2i", 0.4697, 0.5893, 0.728]], "relaxed_in": "r²SCAN+rVV10", "starting_structure": "a measured one from the Crystallography Open Database"}, "values": {"filled_shells": {"C 2p": {"electrons_per_atom": 1.9, "centre_eV": -7.31, "lower_mark_eV": -11.0, "upper_mark_eV": -3.5}, "H 1s": {"electrons_per_atom": 0.4, "centre_eV": -8.55, "lower_mark_eV": -10.8, "upper_mark_eV": -6.5}, "O 2p": {"electrons_per_atom": 4.9, "centre_eV": -4.45, "lower_mark_eV": -8.5, "upper_mark_eV": -2.0}, "N 2p": {"electrons_per_atom": 3.7, "centre_eV": -5.96, "lower_mark_eV": -10.4, "upper_mark_eV": -1.3}, "S 3p": {"electrons_per_atom": 1.2, "centre_eV": -7.38, "lower_mark_eV": -8.8, "upper_mark_eV": -5.6}}, "shares_within_0.3_eV_of_the_valence_band_top_percent": {"N 2p": 88, "C 2p": 9, "O 2p": 1, "the rest": 2}, "shares_within_0.3_eV_of_the_conduction_band_bottom_percent": {"N 2p": 43, "C 2p": 43, "H 1s": 2, "the rest": 11}, "shares_of_the_highest_filled_state_percent": {"N 2p": 88, "C 2p": 10, "O 2p": 1, "the rest": 2}, "shares_of_the_lowest_empty_state_percent": {"C 2p": 42, "N 2p": 40, "H 1s": 3, "the rest": 15}}, "ground_state": {"method": "r²SCAN+rVV10", "program": "our DFT code", "energy_above_hull_meV_per_atom": 86, "magnetic_order": "none"}, "notes_on_the_results": {"notes": ["What a shell has below the lowest energy that is counted, as in the 2s bands of N, O and F, is left out, so its count can be short. That limit may run through a band here, so the marks and centres of C 2p, H 1s and N 2p may depend on it."]}, "run_times": {"this_property": ["Our DFT code, r²SCAN+rVV10 single point with density of states (74 atoms, 60 k-points, 360-point k-mesh for the density of states): 2.3 min on 16 vCPUs (AMD EPYC)."]}}